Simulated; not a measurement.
{"formula": "Sc3Pd4Al2", "space_group": "P-3m1", "property": "relaxed structure and formation energy", "method": {"name": "r²SCAN", "program": "dft", "known_error": "On alloys and other crystals with few anions or none in our tests, it missed measured formation enthalpies by 0.05 eV per atom and volumes by 1.5% on average. Its competing phases and elements may have used any of our builds. Put on one zero, their energies agreed within 0.13 meV per atom in nine of ten, but about one magnetic run in fifty ended in another state."}, "notes": ["A learned potential took the relaxation's first steps, and DFT finished it. No distortion of lower symmetry was looked for, except any that an order of spins or orbitals brings, so the crystal may be unstable against one.", "The hull is built from a list of measured and predicted phases of these elements, in the same method. Most of those were relaxed by a learned potential and then loosely by DFT, which in a few left the potential's cell as it was.", "In our tests the cohesive energies of 22 transition metals missed by 0.4 eV per atom on average, and a compound carries its elements' errors in proportion.", "The states at the Fermi level are averaged over about 0.1 eV.", "A label such as Sc1 counts that element's sites, in the structure's order.", "The formation energy is relative to hcp Sc (ferromagnetic in r²SCAN, unlike the real metal; the moments lower that metal by about 40 meV per Sc atom), fcc Pd (ferromagnetic in r²SCAN, unlike the real metal; the moments lower that metal by about 10 meV per Pd atom) and fcc Al.", "Our list of phases has no other structure of this formula, so none was compared."], "values": {"formation_energy_eV_per_atom": -0.862, "energy_above_hull_meV_per_atom": 66, "cohesive_energy_eV_per_atom": 4.83, "band_gap_eV": 0.0, "states_at_fermi_level_per_eV_per_atom": 0.57, "unenhanced_sommerfeld_coefficient_mJ_per_K2_per_mol_of_atoms": 1.35, "density_g_per_cm3": 6.81, "volume_Å3_per_atom": 16.66, "magnetic_order": "none", "dimensions_of_bonding": 3, "is_polar": false, "nearest_neighbours_Å": {"Pd–Al": 2.68, "Sc–Pd": 2.7}, "neighbours": {"Sc1": "8 Pd (6 at 2.73 and 2 at 2.80 Å) and 6 Al at 3.18 Å", "Sc2": "4 Pd at 2.70 Å, 3 Sc at 2.98 Å and 4 Al (3 at 3.11 and 1 at 3.16 Å)", "Pd1": "4 Sc (3 at 2.70 and 1 at 2.80 Å), 3 Al at 2.78 Å and 1 Pd at 2.93 Å", "Pd2": "4 Al (1 at 2.68 and 3 at 2.78 Å), 4 Sc (1 at 2.70 and 3 at 2.73 Å) and 3 Pd at 3.10 Å", "Al": "7 Pd (1 at 2.68 and 6 at 2.78 Å) and 7 Sc (3 at 3.11, 1 at 3.16 and 3 at 3.18 Å)"}, "lowest_mixture_of_other_formulas": [{"formula": "ScPd2Al", "space_group": "Fm-3m", "share_of_atoms": 0.444, "formation_energy_eV_per_atom": -0.965, "structure_is_from": "the Materials Project"}, {"formula": "ScPdAl", "space_group": "Pnma", "share_of_atoms": 0.333, "formation_energy_eV_per_atom": -0.893, "structure_is_by_analogy": true}, {"formula": "ScPd", "space_group": "Pm-3m", "share_of_atoms": 0.222, "formation_energy_eV_per_atom": -0.908, "structure_is_from": "the Materials Project"}], "energy_above_that_mixture_meV_per_atom": 66}, "structure": {"cell": {"a": 4.505, "c": 8.529}, "sites": [["Sc", "1a", 0, 0, 0], ["Sc", "2d", "1/3", "2/3", 0.4152], ["Pd", "2c", 0, 0, 0.3282], ["Pd", "2d", "1/3", "2/3", 0.099], ["Al", "2d", "1/3", "2/3", 0.7853]], "relaxed_in": "r²SCAN", "before_relaxation": {"source": "a calculated one from the Alexandria database", "space_group": "P-3m1", "cell": {"a": 4.53, "c": 8.578}, "sites": [["Sc", "1a", 0, 0, 0], ["Sc", "2d", "1/3", "2/3", 0.4166], ["Pd", "2c", 0, 0, 0.3281], ["Pd", "2d", "1/3", "2/3", 0.0997], ["Al", "2d", "1/3", "2/3", 0.7842]]}}, "notes_on_the_results": {"notes": ["No lower state came from starting with parallel or opposed spins."]}, "run_times": {"relaxation_and_ground_state": ["The learned potential PET-MAD, first guess at the structure, which DFT may not use (9 atoms): 10 s on 4 vCPUs (Intel Xeon).", "r²SCAN single point, 8 runs (9 atoms): from 7 s (256 k-points, light settings) to 22 s (726 k-points) on 4 vCPUs (AMD EPYC), summing to 95 s.", "r²SCAN single point, 4 runs (18 atoms, 128 k-points, spin-polarised, light settings): 8 to 20 s each on 16 vCPUs (AMD EPYC), summing to 58 s.", "r²SCAN relaxation (9 atoms, 375 k-points, 6 steps): 10 s on 16 vCPUs (AMD EPYC).", "r²SCAN single point with band energies (9 atoms, 375 k-points, bands at 208 k-points): 9 s on 16 vCPUs (AMD EPYC).", "Together these used 28 vCPU-minutes."]}}